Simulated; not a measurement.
{"formula": "YPdAl2", "space_group": "Cmcm", "property": "optical response and colour of a metal", "method": {"name": "r²SCAN", "program": "dft", "known_error": "In our tests on 21 metals, its reflectance near 633 nm missed the measured one by 4 percentage points in the median, but by 19 to 28 in copper, TiN and AuAl₂, and in an earlier test by 38 in VN."}, "notes": ["The spectrum is that of independent particles, without local fields or spin–orbit coupling. The free electrons' damping isn't calculated, but taken as 0.1 eV. The transitions between bands are smeared by 0.1 eV, and their lifetimes, which would smooth peaks and dips, are left out.", "A reflectance is a flat surface's at normal incidence, and the colour is that of its mirror reflection in daylight. They and ε are means over polarisations. The film is free-standing and has that mean ε, and the sunlight is AM1.5G. The sphere is far smaller than the wavelength, and a value for a range is a mean over photon energy.", "The lowest plasmon is taken as the first energy at which ε₁ rises through zero with an ε₂ under 2, or under 5 if that zero is sharp. The strongest peak of energy loss can lie far higher. Over 8 eV ε₁ often grazes zero, so the plasmon can be many eV wide, and another zero could have counted. Its energy hasn't been tested against measurement."], "values": {"unscreened_plasma_energy_of_free_electrons_eV": 3.84, "least_unscreened_plasma_energy_over_polarisations_eV": 3.04, "polarisation_of_plasmon_and_onset": "along a", "lowest_plasmon_eV": 15.0, "interband_onset_eV": null, "reflectance_percent": {"450 nm": 53, "550 nm": 53, "633 nm": 58, "650 nm": 59}, "permittivity_at_633_nm": {"ε1": -4.3, "ε2": 20}, "interband_ε2": {"0.5 eV": 45, "0.75 eV": 29, "1 eV": 18, "1.25 eV": 26, "1.5 eV": 29, "2 eV": 18, "3 eV": 9.0, "5 eV": 8.8}, "plasmonic_quality_−ε1/ε2_at_633_nm": 0.22, "colour_CIELAB": {"L*": 79, "a*": 2, "b*": 1, "C*": 2}, "sunlight_absorbed_by_an_opaque_piece_percent": 43, "daylight_through_a_10_nm_film_percent": 25, "width_of_hyperbolic_range_eV": 0.0, "absorption_of_a_small_sphere_in_water_um2_per_um3": {"400 to 700 nm": 19, "700 to 1350 nm": 5.2}, "mean_interband_ε2_from_800_to_2500_nm": 27}, "structure": {"cell": {"a": 4.269, "b": 10.306, "c": 6.917}, "sites": [["Y", "4c", 0, 0.0691, 0.25], ["Pd", "4c", 0, 0.7889, 0.25], ["Al", "8f", 0, 0.3536, 0.0539]], "relaxed_in": "r²SCAN", "starting_structure": "a calculated one from the Alexandria database"}, "ground_state": {"method": "r²SCAN", "program": "dft", "energy_above_hull_meV_per_atom": 0, "magnetic_order": "none"}, "notes_on_the_results": {"notes": ["The free electrons' plasma energy is 3.84 eV (4.7 along a, 3.7 along b and 3.0 along c). The plasmon is given for light polarised along a, where the crystal conducts best. That polarisation's ε₁ first rises through zero at 1.20 eV, but with an ε₂ of 14 that is too damped to count as a plasmon. The lowest zero that is sharp, or has little loss, is the plasmon at 15.00 eV.", "Up to 8 eV, the mean ε₂ of the transitions between bands has a local peak of 30 at 1.4 eV. For light polarised along a, the ε₂ of the transitions between bands is already over 1 at 0.3 eV, the lowest energy that is looked at, so no onset is given. A clear window, in which it stays under 1 just above the plasmon, is looked for only where the plasmon lies under 5 eV.", "At 633 nm, depending on the polarisation, it reflects 60% along a, 58% along b and 56% along c, a contrast of 4 points.", "The absorption of a small sphere of it in water has no strong, clear peak between 0.5 and 5 eV, but rises to 54 μm² per μm³ by 5 eV. The sphere's plasmon needs ε₁ near −3.5 and a small ε₂.", "From 2.90 eV to 5.30 eV, ε₁ is negative for one polarisation and positive for another, and that is the widest of several such stretches. But to count as hyperbolic it has to be larger in size than ε₂ in both, and no such range is 0.05 eV wide. Within that stretch it comes nearest at 3.26 eV, where ε is 3.0 + 7.7i along a, −2.4 + 6.0i along b and −2.4 + 12i along c."]}, "run_times": {"this_property": ["r²SCAN single point with independent-particle optics (8 atoms, 480 k-points, 65 empty bands, k·p interpolation between the k-points): 13 min on 4 vCPUs (AMD EPYC)."]}}